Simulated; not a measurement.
{"formula": "Y3ScSe6", "space_group": "R-3", "property": "band gap", "method": {"name": "HSE06, without phonons or spin–orbit coupling, but for the values that name the coupling", "program": "dft", "known_error": "In our tests on 150 semiconductors to which it gave 1 to 4 eV, HSE06 missed the measured gap by 0.3 eV on average, and was up to about 1 eV too narrow in ionic ones."}, "notes": ["HSE06's band edges were sought on its k-mesh, at points where the ground state's bands lie at or near their edges, and where its own levels pointed to a narrower gap. So a place that symmetry doesn't fix is usually taken from those bands, and is only rough.", "The change that spin–orbit coupling makes to the gap is from HSE06 made self-consistent with it.", "In our tests on 16 gaps under 4 eV, HSE06 with the coupling was 0.2 eV narrower than measured on average, and it can be 1 eV narrower in an ionic crystal.", "Coordinates of k are in the reciprocal axes of the conventional cell."], "values": {"band_gap_eV": 2.94, "gap_type": "indirect", "valence_top_at": "Γ", "conduction_bottom_at": "near k = (0.56, −0.28, 0.17)", "least_direct_gap_eV": 2.98, "least_direct_gap_at": "Γ", "band_gap_with_spin_orbit_eV": 2.8, "conduction_bottom_with_spin_orbit_at": "near k = (0.56, −0.31, 0.12)", "least_direct_gap_with_spin_orbit_eV": 2.85}, "structure": {"cell": {"a": 11.706, "c": 13.979}, "sites": [["Y", "18f", 0.0534, 0.2726, 0.2001], ["Sc", "3a", 0, 0, 0], ["Sc", "3b", 0, 0, 0.5], ["Se", "18f", 0.0176, 0.2027, 0.396], ["Se", "18f", 0.0323, 0.1931, 0.8826]], "relaxed_in": "r²SCAN+rVV10", "starting_structure": "a calculated one from the Alexandria database"}, "ground_state": {"method": "r²SCAN+rVV10", "program": "dft", "energy_above_hull_meV_per_atom": 42, "band_gap_eV": 2.37, "magnetic_order": "none"}, "run_times": {"this_property": ["HSE06 single point with band energies, 2 runs (20 atoms): 18 s (2×2×2 k-mesh, bands at 1 k-point) and 55 s (3×3×3 k-mesh, bands at 4 k-points) on 16 vCPUs (AMD EPYC).", "r²SCAN+SOC single point with band energies (20 atoms, 3×3×3 k-mesh, with a search for the band edges over many further k-points): 21 s on 16 vCPUs (AMD EPYC).", "HSE06+SOC single point with band energies (20 atoms, 2×2×2 k-mesh, bands at 2 k-points): 2.2 min on 32 vCPUs (AMD EPYC).", "r²SCAN single point (20 atoms, 3×3×3 k-mesh): 11 s on 4 vCPUs (AMD EPYC).", "r²SCAN single point (20 atoms, 81 k-points): 10 s on 16 vCPUs (AMD EPYC).", "r²SCAN single point with band energies, 4 runs (20 atoms, 3×3×3 k-mesh): from 9 s (bands at 19 k-points) to 16 s (bands at 40 k-points) on 16 vCPUs (AMD EPYC), summing to 52 s.", "Together these used 1.9 vCPU-hours."]}}